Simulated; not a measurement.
{"material": "amorphous Al₀.₆La₀.₄O₁.₅ on GaN", "family": "amorphous insulators on GaN and silicon carbide", "design": {"channel": "GaN", "host": "Al", "guest": "La", "share": 0.4, "nitrogen": 0}, "what": "band alignment of amorphous Al₀.₆La₀.₄O₁.₅ on GaN(0001)", "method": "The line-up is the mean of 10 stacks in r²SCAN, and the insulator's edges are the median of 6 vibrating cells in dielectric-dependent PBE0. All were quenched with the learned potential PET-MAD. The channel's edges are HSE06's, with spin–orbit coupling. The code is our DFT code, but for the channel's lattice and spin–orbit shift and the permittivity, which are VASP's. The interfaces are abrupt, with no interlayer. A stack has a gap if r²SCAN gives it over 0.3 eV at its one k-point. The others are averaged in, and the barriers are unsound if they are the majority. The optical permittivity is from r²SCAN in VASP.", "check_against_measurements": {"summary": "Barriers for holes were compared with 18 photoemission values from three groups, mostly of simple oxides on GaN. A change of insulator within one group's values was 0.63 eV off, against 1.03 eV for predicting no change, but among the metal oxides alone it was hardly better than predicting no change. Barriers for electrons failed the same check (1.6 eV off, no better than no change), and oxynitrides, the interface's own dipole and the other properties are unchecked.", "properties": {"barrier for holes": {"bar": "missed, with an error in a change of 0.63 eV, where 0.5 was allowed and predicting no change gives 1.03", "least_change_taken_as_resolved": "0.65 eV"}}, "failed": {"barrier for electrons": "an error in a change of 1.63 eV, against a bar of 0.50 and 1.60 for predicting no change"}}, "known_limit": "Against 12 measured cases on GaN and SiC, ten of this method's conduction edges were within about 0.8 eV, as often high as low. MgO's was about 3 eV too low, and that of an oxide of Al and Ti 1.5 eV too high. So a change in the barrier for electrons between insulators was no better than predicting none.", "caveats": ["By our own rule, a cell is partly crystallised if its cations' strongest Bragg peak is over half a perfect crystal's. Glassy ones have 0.15 to 0.4 of it, and some lie between.", "The hybrid's gaps of these glasses can miss those of real films by about 2 eV either way. Silica's is 9.9 eV against a measured 8.9 (Afanas'ev and Stesmans, 2000), and MgO's barriers on GaN are 2.3 eV for holes and 0.1 for electrons, against a measured 1.2 and 2.8 (Supardan and colleagues, 2019)."], "against_photoemission": "This very pair wasn't compared. In the check's Al₂O₃ on GaN, the insulator's conduction edge over the channel's valence edge is 0.13 eV above the median of 3 series of measurements (whose values span 0.8 eV), and the barrier for holes is within 0.1 eV of the median of 2 series of measurements (whose values span 0.8 eV). In the check's Al₀.₆₄Ti₀.₃₆O₁.₆₈ on GaN, the insulator's conduction edge over the channel's valence edge is 1.55 eV above one group's measured value, and the barrier for holes is 0.66 eV above one group's measured value. This design may miss by another amount.", "percent_of_stacks_with_a_gap": 100.0, "channel_gap_ev": 3.154, "values": {"electron_barrier_ev": 2.222, "hole_barrier_ev": 0.948, "insulator_gap_ev": 6.324, "density_g_cm3": 4.469, "optical_permittivity": 3.275}, "standard_errors_of_sampling": {"electron_barrier_ev": 0.104, "hole_barrier_ev": 0.096, "insulator_gap_ev": 0.078, "density_g_cm3": 0.034, "optical_permittivity": 0.022}, "partly_crystallised_but_counted_with_the_rest": {"stacks": "0 of 10", "cells_of_the_glass": "0 of 6"}, "definitions": "The barrier for holes is the channel's valence edge less the insulator's, and that for electrons is the insulator's conduction edge less the channel's. By our own rule, the glass's valence edge passes over one filled level for every 20 anions, which in oxides usually puts it 0.2 to 0.7 eV under the highest, and with nitrogen can put it further. Its conduction edge passes over up to as many empty levels that are spread over fewer than ten atoms.", "run_times": ["r²SCAN and HSE06 on the channel's crystal in our DFT code (4 atoms): 11 s on 16 vCPUs (Intel Xeon).", "melt, quench and vibrations of the glass with PET-MAD, 6 runs (105 atoms): 1,071 to 1,302 s each on 4 vCPUs (Intel Xeon).", "r²SCAN relaxation of the glass in our DFT code, 6 runs (105 atoms): 210 to 512 s each on 16 vCPUs (AMD EPYC, Intel Xeon).", "levels of the glass in our DFT code, once with HSE06 and twice with dielectric-dependent PBE0, 6 runs (105 atoms): 208 to 375 s each on 16 vCPUs (AMD EPYC).", "melt and quench of the insulator on the channel with PET-MAD, 10 runs (292 atoms): 674 to 2,848 s each on 16 vCPUs (AMD EPYC, Intel Xeon).", "r²SCAN relaxation of the stack in our DFT code, 10 runs (382 atoms): 507 to 1,416 s each on 16 vCPUs (AMD EPYC, Intel Xeon)."]}